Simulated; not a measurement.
{"title": "Electromigration barriers: the Al vacancy on reconstructed Al3Sc(210)", "crystal": {"formula": "Al3Sc", "structure": "L12", "space group": "Pm-3m (221)", "r²SCAN conventional cell's edges in Å, and its angles": [4.087, 4.087, 4.087, 90.0, 90.0, 90.0]}, "face": "A bare cut that is reconstructed in two of its own cells, with periods of 10.0 and 8.2 Å, at 66° and 0° to [001]. That is the lowest such form that was found, 0.08 J/m² under the relaxed ideal cut in r²SCAN, without spin. The learned potentials PET-MAD and PET-OMat, and our earlier runs of defects on this face, proposed such forms, and DFT relaxed the likely ones. A wider reconstruction, or another cut or composition, may be lower still. It has Al outermost. The face was chosen before that search, among relaxed ideal cuts. Of this plane's 2 cuts this was the lowest in r²SCAN, at the exact composition. Those cuts are all between whole layers. A face with only part of its top layer wasn't among them, and can be lower.", "method": "Plane-wave PAW DFT, in a periodic slab of 132 atoms, 9.8 Å thick, with its lowest layers held, about 15 Å of vacuum and a dipole correction, at the perfect crystal's lattice at 0 K, with no spin–orbit coupling or zero-point energy. The learned potential PET-MAD proposed the starting structures, and gives none of the values. Structures and vibrations are r²SCAN's, without spin, with 0.25 eV of Gaussian smearing and k-points about 0.21 Å⁻¹ apart. Energies are single points on an interpolated mesh that is twice as fine, extrapolated from 0.15 eV of smearing to none, each with a search for lower electronic and magnetic states at 0.34 Å⁻¹. PBEsol and RPBE take those structures, scaled to their own volumes of the crystal. The smooth cutoff's middle is 360 eV in r²SCAN and 360 eV in the others. The vibrations of form 2, form 6, form 7, form 4, form 5, form 3 and the saddle of hop 3 were run separately, in 73 minutes on an H100, and aren't among its listed runs.", "lab_check": "This method missed its lab check. The main method differed from 11 measured barriers of a metal's own adatom, on faces of Al, Cu, Ir, Rh and W, by 22% on average (9 too high), and gave no value for 1 more. Our limit for passing is 20%. Vacancies, formation energies and compounds' faces are unchecked.", "our_tests": "In r²SCAN, on pure metals, larger slabs moved 47 defects' easiest barriers on average by 5% of their mean size (0.29 eV at most, and 8 by over 10%), their formation energies by 10% (0.22 eV, and 22), and 39 activation energies by 4% (0.28 eV, and 7). Denser k-points moved barriers and activation energies by under 1% on average, and δD's prefactor by up to twofold. Compounds' faces weren't tested so. A search can miss a lower form or route. ", "about": "As this defect travels it carries 1 Al atom the other way. A migration barrier is the highest saddle of the lowest route found on which the defect advances without end, over the lowest form that has the same atoms, which needn't lie on that route. How much it carries depends on its number too, so the activation energy adds its formation energy, with atoms taken from or given to the bulk. That is an effective energy at 300 °C, with the chemical potentials that the bulk's single defects set at the exact composition. δD is its number per area in equilibrium, with its vibrations' entropy, times its diffusion coefficient and an atom's volume, on a terrace with no steps or thermal expansion. Neither δD nor the activation energy is given where it forms for under 0.15 eV in this slab, since a face with so cheap a defect wouldn't stay in this form. Rates are from classical harmonic transition-state theory, with the forms in equilibrium with each other, and are poor for barriers under about 0.15 eV. All methods use r²SCAN's vibrations of all the free atoms, in which any mode under 0.7 THz counts as that, but for a saddle's unstable one. Diffusion is that of a walk on the listed hops. A hop with no prefactor of its own takes that of r²SCAN's limiting one, and a form with no vibrations of its own takes the entropy of r²SCAN's lowest. The walk's count of parallel paths can be threefold off. The temperatures stand for a working chip, an accelerated test and the hottest step in making its wiring, at zero pressure. The current's force isn't calculated here. Lengths are in Å, volumes in Å³, charges in e and moments in μB. Bader charges are rough, and are left out where the program found their basins unstable.", "search": {"about": "The potential tried hops of near atoms of either element into an empty site, and of two in a chain where one alone fell back. The defect had to stay within about 5 Å across, with at most three further misplaced atoms or empty sites, and no deeper than 1.6 Å, not counting any rise of the reconstruction. That width left out its displaced neighbours. It sought no saddle over 7 eV. r²SCAN screened the likely hops by single points, and refined the lowest routes by climbing-image elastic bands.", "on the potential": {"forms": 114, "elastic bands": 739}, "in r²SCAN": {"single points": 52, "relaxations": 14, "elastic bands": 9}}, "effective formation energy of its lowest form, eV": {"r²SCAN": 0.43, "PBEsol": 0.36, "RPBE": 0.36, "spread": "0.07 eV, or 18% of their mean size"}, "supercell": [[12.2599, 9.138, 0.0], [-12.2599, 9.138, 0.0], [0.0, 0.0, 24.0]], "top layers of the clean face, in r²SCAN": {"Al": {}, "Sc": {}}, "forms, with energies over each method's lowest": [{"form": 1, "energy, eV": {"r²SCAN": 0.0, "PBEsol": 0.0, "RPBE": 0.0}, "in r²SCAN": {"parts": [{"part": "Al vacancy", "site's depth under the top": 0.0, "neighbours": {"Al": "2 at 2.35, 1 at 2.38, 1 at 3.04", "Sc": "2 at 3.05"}, "neighbours in the perfect cell": {"Al": "2 at 2.59, 1 at 2.65, 1 at 2.91", "Sc": "2 at 3.00"}}], "structure": {"elements, in order": "Al36Sc12Al65Sc18", "positions": [[0.0, 2.7414, 6.5], [-8.1733, 11.8794, 6.5], [2.0433, 7.3104, 6.5], [6.13, 7.3104, 6.5], [-10.2166, 10.0518, 7.4138], [-6.13, 10.0518, 7.4138], [0.0, 8.2242, 8.3276], [4.0866, 8.2242, 8.3276], [2.0433, 3.6552, 8.3276], [-6.13, 12.7932, 8.3276], [2.0433, 6.3966, 9.2414], [6.13, 6.3966, 9.2414], [4.0867, 11.8794, 6.5], [8.1733, 11.8794, 6.5], [-6.13, 7.3104, 6.5], [-2.0433, 7.3104, 6.5], [6.13, 10.0518, 7.4138], [10.2166, 10.0518, 7.4138], [-8.1733, 8.2242, 8.3276], [-4.0867, 8.2242, 8.3276], [6.13, 12.7932, 8.3276], [-2.0433, 3.6552, 8.3276], [-6.13, 6.3966, 9.2414], [-2.0433, 6.3966, 9.2414], [-4.0866, 11.8794, 6.5], [0.0, 11.8794, 6.5], [-2.0433, 16.4484, 6.5], [2.0433, 16.4484, 6.5], [-2.0433, 10.0518, 7.4138], [2.0433, 10.0518, 7.4138], [8.1733, 8.2242, 8.3276], [0.0, 17.3622, 8.3276], [-2.0433, 12.7932, 8.3276], [2.0433, 12.7932, 8.3276], [-2.0433, 15.5346, 9.2414], [2.0433, 15.5346, 9.2414], [0.0, 5.4828, 7.4138], [4.0866, 5.4828, 7.4138], [0.0, 1.8276, 9.2414], [-8.1733, 10.9656, 9.2414], [4.0867, 14.6208, 7.4138], [-4.0867, 5.4828, 7.4138], [4.0867, 10.9656, 9.2414], [8.1733, 10.9656, 9.2414], [-4.0866, 14.6208, 7.4138], [0.0, 14.6208, 7.4138], [-4.0866, 10.9656, 9.2414], [0.0, 10.9656, 9.2414], [0.0048, 4.5751, 10.1705], [4.0862, 4.5774, 10.1632], [-10.2106, 9.1216, 10.1701], [-6.13, 9.1151, 10.1627], [2.0472, 2.7348, 11.0731], [-6.13, 11.8658, 11.0777], [0.0326, 0.8983, 12.0067], [-8.1702, 10.0467, 12.0317], [2.0373, 5.5234, 12.1126], [6.1299, 5.4975, 12.0539], [2.0362, 8.2262, 12.9238], [6.1298, 8.2031, 13.0944], [-0.0421, 6.3584, 14.0364], [4.1259, 6.3876, 14.0191], [2.07, 1.8239, 13.9362], [-6.1301, 11.0462, 13.8926], [6.1298, 4.5389, 14.7686], [-2.0523, 1.8302, 16.2984], [0.2018, 2.9153, 15.6503], [2.0414, 7.2446, 15.5354], [-10.1688, 13.7482, 14.8419], [4.0947, 13.7147, 10.1686], [-4.0947, 4.5768, 10.1684], [6.13, 9.1172, 10.1585], [10.2201, 9.1144, 10.156], [6.13, 11.8841, 11.0619], [-2.0419, 2.7646, 11.0325], [4.103, 10.0343, 11.997], [8.1571, 10.0343, 11.997], [-6.1299, 5.5125, 12.0837], [-2.0445, 5.4872, 12.0677], [-6.13, 8.2225, 12.9676], [-2.0382, 8.1964, 13.1106], [-8.206, 6.3629, 14.0273], [-4.0537, 6.3632, 14.0271], [6.1301, 10.9345, 13.8871], [-2.0371, 1.8543, 13.6393], [-6.1293, 4.6462, 14.8207], [7.9371, 12.0234, 15.6469], [2.0524, 10.9715, 16.2978], [4.3245, 12.0242, 15.6481], [-6.1299, 7.231, 15.5817], [-2.0499, 4.3912, 14.7872], [-4.0863, 13.7154, 10.1632], [-0.0047, 13.7131, 10.1707], [-2.0493, 9.1217, 10.1701], [2.0398, 9.1144, 10.156], [-2.0473, 11.8728, 11.0731], [2.042, 11.9026, 11.0324], [-4.0898, 10.0467, 12.0317], [-0.0326, 10.0363, 12.0067], [-2.0372, 14.6612, 12.1125], [2.0447, 14.6249, 12.0678], [10.2238, 8.2262, 12.9237], [-10.2216, 8.1964, 13.1105], [8.1338, 6.3874, 14.0191], [0.0422, 15.4959, 14.0367], [-2.07, 10.9619, 13.9364], [2.0372, 10.9921, 13.6387], [-2.0917, 13.7485, 14.8416], [-0.2032, 12.0542, 15.6513], [-8.167, 11.9955, 15.6025], [-4.093, 11.9956, 15.6024], [-2.0415, 16.3828, 15.5355], [2.0501, 13.5294, 14.7873], [-0.0279, 7.288, 11.1415], [4.1042, 7.2896, 11.138], [0.0258, 3.6617, 12.8578], [4.083, 3.6799, 12.8478], [-0.1122, 0.0951, 14.8274], [-8.0829, 9.1797, 14.8548], [-8.1927, 7.2924, 11.1546], [-4.0673, 7.2925, 11.1545], [4.1108, 12.796, 12.8574], [-4.1105, 3.6583, 12.8571], [3.9677, 9.2325, 14.8195], [8.2921, 9.232, 14.8191], [8.1557, 7.2896, 11.1381], [0.028, 16.426, 11.1416], [-4.0832, 12.8179, 12.8477], [-0.0259, 12.7994, 12.8581], [-4.1772, 9.1798, 14.8548], [0.1125, 9.2337, 14.8278]]}}}, {"form": 2, "energy, eV": {"r²SCAN": 0.02, "PBEsol": 0.16, "RPBE": 0.01}, "in r²SCAN": {"parts": [{"part": "Al vacancy", "site's depth under the top": 0.6}], "its vibrations' entropy over form 1's, in k": 0.3, "its share of these defects at 300 °C": 0.23}}, {"form": 3, "energy, eV": {"r²SCAN": 0.02, "PBEsol": 0.16, "RPBE": 0.0}, "in r²SCAN": {"parts": [{"part": "Al vacancy", "site's depth under the top": 0.0}], "other atoms far off any site, with that distance": [["Al", 1.11], ["Al", 1.11], ["Al", 0.74], ["Al", 0.74]], "its vibrations' entropy over form 1's, in k": -0.2, "its share of these defects at 300 °C": 0.07}}, {"form": 4, "energy, eV": {"r²SCAN": 0.02, "PBEsol": 0.09, "RPBE": 0.01}, "in r²SCAN": {"parts": [{"part": "Al vacancy", "site's depth under the top": 0.0}], "other atoms far off any site, with that distance": [["Al", 1.1], ["Al", 0.7]], "its vibrations' entropy over form 1's, in k": 0.0, "its share of these defects at 300 °C": 0.16}}, {"form": 5, "energy, eV": {"r²SCAN": 0.03, "PBEsol": 0.07, "RPBE": 0.03}, "in r²SCAN": {"parts": [{"part": "Al vacancy", "site's depth under the top": 0.0}], "other atoms far off any site, with that distance": [["Al", 1.1], ["Al", 0.7]], "its vibrations' entropy over form 1's, in k": 0.3, "its share of these defects at 300 °C": 0.18}}, {"form": 6, "energy, eV": {"r²SCAN": 0.04, "PBEsol": 0.14, "RPBE": 0.04}, "in r²SCAN": {"parts": [{"part": "Al vacancy", "site's depth under the top": 0.6}], "other atoms far off any site, with that distance": [["Al", 0.62]], "its vibrations' entropy over form 1's, in k": 0.1, "its share of these defects at 300 °C": 0.12}}, {"form": 7, "energy, eV": {"r²SCAN": 0.05, "PBEsol": 0.15, "RPBE": 0.04}, "in r²SCAN": {"parts": [{"part": "Al vacancy", "site's depth under the top": 0.7}], "other atoms far off any site, with that distance": [["Al", 0.81], ["Al", 0.61]], "its vibrations' entropy over form 1's, in k": 0.3, "its share of these defects at 300 °C": 0.13}}, {"form": 8, "energy, eV": {"r²SCAN": 0.82, "PBEsol": 0.8, "RPBE": 0.73}, "in r²SCAN": {"parts": [{"part": "Al vacancy", "site's depth under the top": 1.4}], "other atoms far off any site, with that distance": [["Al", 0.67]]}}], "hops, with energies likewise": [{"hop": 1, "from form": 5, "to form": 1, "moves": ["Al goes 1.16 Å, from off the sites to Al's site"], "saddle, eV": {"r²SCAN": 0.05, "PBEsol": 0.07, "RPBE": 0.03}}, {"hop": 2, "from form": 3, "to form": 4, "moves": ["Al goes 1.19 Å, from off the sites to Al's site"], "saddle, eV": {"r²SCAN": 0.06, "PBEsol": 0.15, "RPBE": 0.03}}, {"hop": 3, "from form": 1, "to form": 2, "moves": ["Al goes 2.2 Å, from Al's site to Al's site"], "saddle, eV": {"r²SCAN": 0.21, "PBEsol": 0.23, "RPBE": 0.19}, "r²SCAN Vineyard prefactor from form 1, THz": 5.0}, {"hop": 4, "from form": 2, "to form": 4, "moves": ["Al goes 2.2 Å, from Al's site to Al's site", "Al goes 0.8 Å, from Al's site to off the sites"], "saddle, eV": {"r²SCAN": 0.27, "PBEsol": 0.36, "RPBE": 0.23}}, {"hop": 5, "from form": 2, "to form": 5, "moves": ["Al goes 2.71 Å, from Al's site to off the sites", "Al goes 2.49 Å, from Al's site to Al's site"], "saddle, eV": {"r²SCAN": 0.28, "PBEsol": 0.4, "RPBE": 0.27}, "r²SCAN Vineyard prefactor from form 1, THz": 3.7}, {"hop": 6, "from form": 8, "to form": 2, "moves": ["Al goes 2.27 Å, from Al's site to Al's site"], "saddle, eV": {"r²SCAN": 0.82, "PBEsol": 0.79, "RPBE": 0.72}}, {"hop": 7, "from form": 7, "to form": 8, "moves": ["Al goes 2.68 Å, from Al's site to Al's site", "Al goes 1.16 Å", "Al goes 1.07 Å"], "saddle, eV": {"r²SCAN": 0.9, "PBEsol": 1.03, "RPBE": 0.81}}, {"hop": 8, "from form": 3, "to form": 7, "moves": ["Al goes 4.25 Å, from Al's site to Al's site", "Al goes 1.23 Å, from off the sites to Al's site", "Al goes 1.07 Å, from off the sites to Al's site"], "saddle, eV": {"r²SCAN": 1.55, "PBEsol": 1.58, "RPBE": 1.36}, "r²SCAN Vineyard prefactor from form 1, THz": 48.0, "note": "To within 0.15 Å, its saddle is also that of this hop in another orientation, and they share its rate in the diffusion."}], "directions": {"along [001]": {"the hops in one period of r²SCAN's route, each in some orientation and sense": [5, 1, 3], "limiting hop": {"r²SCAN": 5, "PBEsol": 5, "RPBE": 5}, "migration barrier, eV": {"r²SCAN": 0.28, "PBEsol": 0.4, "RPBE": 0.27, "spread": "0.14 eV, or 43% of their mean size"}, "activation energy, with its formation, eV": {"r²SCAN": 0.71, "PBEsol": 0.76, "RPBE": 0.63, "spread": "0.14 eV, or 19% of their mean size"}, "rates": {"r²SCAN unstable mode, i THz": 1.3, "r²SCAN Vineyard prefactor from form 1, in the fixed cell, THz": 3.7, "log10 of the passages over one such saddle each way, per second, over the number of defects in the lowest form": {"100 °C": {"r²SCAN": 8.8, "PBEsol": 7.1, "RPBE": 9.0, "spread": 1.9}, "300 °C": {"r²SCAN": 10.1, "PBEsol": 9.0, "RPBE": 10.2, "spread": 1.2}, "400 °C": {"r²SCAN": 10.5, "PBEsol": 9.6, "RPBE": 10.6, "spread": 1.0}}}, "log10 of the defect's own diffusion coefficient at 300 °C, in cm²/s": {"r²SCAN": -4.7, "PBEsol": -5.2, "RPBE": -4.7}, "log10 of δD, in cm³/s": {"100 °C": {"r²SCAN": -19.3, "PBEsol": -20.1, "RPBE": -18.2, "spread": 1.9}, "300 °C": {"r²SCAN": -16.0, "PBEsol": -16.5, "RPBE": -15.3, "spread": 1.2}, "400 °C": {"r²SCAN": -15.1, "PBEsol": -15.5, "RPBE": -14.5, "spread": 1.0}}, "limiting saddle, in r²SCAN": {"moving atoms": [{"element": "Al", "off the straight line": 0.32, "neighbours": {"Al": "1 at 2.56, 1 at 2.60, 1 at 2.79", "Sc": "1 at 3.14"}}, {"element": "Al", "off the straight line": 0.27, "neighbours": {"Al": "1 at 2.61, 1 at 2.62, 1 at 2.79, 1 at 2.90", "Sc": "1 at 2.94, 1 at 3.24"}}], "structure": {"elements, in order": "Al36Sc12Al65Sc18", "positions": [[0.0, 2.7414, 6.5], [-8.1733, 11.8794, 6.5], [2.0433, 7.3104, 6.5], [6.13, 7.3104, 6.5], [-10.2166, 10.0518, 7.4138], [-6.13, 10.0518, 7.4138], [0.0, 8.2242, 8.3276], [4.0866, 8.2242, 8.3276], [2.0433, 3.6552, 8.3276], [-6.13, 12.7932, 8.3276], [2.0433, 6.3966, 9.2414], [6.13, 6.3966, 9.2414], [4.0867, 11.8794, 6.5], [8.1733, 11.8794, 6.5], [-6.13, 7.3104, 6.5], [-2.0433, 7.3104, 6.5], [6.13, 10.0518, 7.4138], [10.2166, 10.0518, 7.4138], [-8.1733, 8.2242, 8.3276], [-4.0867, 8.2242, 8.3276], [6.13, 12.7932, 8.3276], [-2.0433, 3.6552, 8.3276], [-6.13, 6.3966, 9.2414], [-2.0433, 6.3966, 9.2414], [-4.0866, 11.8794, 6.5], [0.0, 11.8794, 6.5], [-2.0433, 16.4484, 6.5], [2.0433, 16.4484, 6.5], [-2.0433, 10.0518, 7.4138], [2.0433, 10.0518, 7.4138], [8.1733, 8.2242, 8.3276], [0.0, 17.3622, 8.3276], [-2.0433, 12.7932, 8.3276], [2.0433, 12.7932, 8.3276], [-2.0433, 15.5346, 9.2414], [2.0433, 15.5346, 9.2414], [0.0, 5.4828, 7.4138], [4.0866, 5.4828, 7.4138], [0.0, 1.8276, 9.2414], [-8.1733, 10.9656, 9.2414], [4.0867, 14.6208, 7.4138], [-4.0867, 5.4828, 7.4138], [4.0867, 10.9656, 9.2414], [8.1733, 10.9656, 9.2414], [-4.0866, 14.6208, 7.4138], [0.0, 14.6208, 7.4138], [-4.0866, 10.9656, 9.2414], [0.0, 10.9656, 9.2414], [0.009, 4.5733, 10.2121], [4.0789, 4.5737, 10.2157], [-10.2194, 9.1251, 10.1793], [-6.1238, 9.1182, 10.1556], [2.0427, 2.7759, 11.0722], [-6.146, 11.9089, 11.0487], [-0.0236, 0.892, 11.9803], [-8.1647, 10.0308, 11.9918], [2.0424, 5.522, 12.1703], [6.1254, 5.4878, 12.0559], [2.0465, 8.2551, 12.9339], [6.1616, 8.1856, 13.0995], [-0.0003, 6.4081, 14.0271], [4.0995, 6.3738, 14.0837], [2.0334, 1.6484, 13.5854], [-6.0918, 10.9552, 13.5964], [2.0111, 4.7721, 14.9417], [-1.0153, 2.6859, 15.9145], [1.7589, 2.4208, 16.011], [2.0421, 7.4042, 15.5639], [-6.0784, 13.7884, 14.7645], [4.0911, 13.7055, 10.1675], [-4.0876, 4.5788, 10.1597], [6.1276, 9.1212, 10.1574], [10.2106, 9.1172, 10.1554], [6.1353, 11.885, 11.0644], [-2.0317, 2.7538, 11.0632], [4.1245, 10.0489, 12.0045], [8.1487, 10.0434, 12.0205], [-6.1385, 5.5231, 12.1046], [-2.0345, 5.4957, 12.0252], [-6.1515, 8.2215, 12.9485], [-2.078, 8.1945, 13.0887], [-8.1986, 6.3854, 14.0109], [-4.124, 6.4187, 14.0006], [6.1862, 11.0025, 14.0126], [-2.0911, 1.8407, 13.6789], [-6.1019, 4.5919, 14.8878], [8.3699, 12.0396, 15.5998], [2.0409, 10.4517, 16.3783], [4.0768, 11.9918, 15.6147], [-6.1831, 7.2422, 15.5822], [-2.0928, 4.729, 14.7029], [-4.0871, 13.7168, 10.1675], [-0.0036, 13.7062, 10.164], [-2.0398, 9.1224, 10.157], [2.0479, 9.1162, 10.1477], [-2.0467, 11.8856, 11.0649], [2.0481, 11.8866, 11.0496], [-4.0594, 10.0396, 12.0067], [-0.0262, 10.0517, 11.9961], [-2.0378, 14.6556, 12.0991], [2.0501, 14.6134, 12.0418], [10.2338, 8.2239, 12.948], [-10.209, 8.1287, 13.0683], [8.2009, 6.3842, 14.0118], [0.032, 15.5254, 13.9995], [-2.0712, 10.99, 13.9547], [2.0502, 11.0358, 13.7367], [-2.0157, 13.7459, 14.8693], [0.0079, 11.9855, 15.5999], [-6.5395, 11.5183, 16.0673], [-3.9874, 12.0803, 15.6453], [-1.9868, 16.3827, 15.5766], [2.0488, 13.6358, 14.7304], [-0.0135, 7.3082, 11.1432], [4.1056, 7.2975, 11.1593], [0.0142, 3.641, 12.9988], [4.067, 3.6451, 13.0117], [-0.0429, 0.1356, 14.8206], [-8.1158, 9.2859, 14.8462], [-8.1884, 7.2795, 11.1173], [-4.0726, 7.2937, 11.1307], [4.1265, 12.7983, 12.8685], [-4.1124, 3.6947, 12.8437], [4.0671, 9.2333, 14.7699], [8.3055, 9.1942, 14.8626], [8.1565, 7.2955, 11.1368], [0.0145, 16.4131, 11.1222], [-4.0644, 12.8176, 12.8539], [-0.0207, 12.8015, 12.859], [-4.2419, 9.2503, 14.8685], [0.0244, 9.2363, 14.7608]]}}}, "across [001]": {"the hops in one period of r²SCAN's route, each in some orientation and sense": [8, 7, 6, 4, 2], "limiting hop": {"r²SCAN": 8, "PBEsol": 8, "RPBE": 8}, "migration barrier, eV": {"r²SCAN": 1.55, "PBEsol": 1.58, "RPBE": 1.36, "spread": "0.22 eV, or 14% of their mean size"}, "activation energy, with its formation, eV": {"r²SCAN": 1.98, "PBEsol": 1.94, "RPBE": 1.72, "spread": "0.26 eV, or 14% of their mean size"}, "rates": {"r²SCAN unstable mode, i THz": 3.9, "r²SCAN Vineyard prefactor from form 1, in the fixed cell, THz": 48.0, "log10 of the passages over one such saddle each way, per second, over the number of defects in the lowest form": {"100 °C": {"r²SCAN": -7.3, "PBEsol": -7.6, "RPBE": -4.7, "spread": 2.9}, "300 °C": {"r²SCAN": 0.0, "PBEsol": -0.2, "RPBE": 1.7, "spread": 1.9}, "400 °C": {"r²SCAN": 2.1, "PBEsol": 1.9, "RPBE": 3.5, "spread": 1.6}}}, "log10 of the defect's own diffusion coefficient at 300 °C, in cm²/s": {"r²SCAN": -15.0, "PBEsol": -14.6, "RPBE": -13.3}, "log10 of δD, in cm³/s": {"100 °C": {"r²SCAN": -35.6, "PBEsol": -35.0, "RPBE": -32.1, "spread": 3.5}, "300 °C": {"r²SCAN": -26.2, "PBEsol": -25.9, "RPBE": -23.9, "spread": 2.3}, "400 °C": {"r²SCAN": -23.7, "PBEsol": -23.3, "RPBE": -21.7, "spread": 2.0}}, "limiting saddle, in r²SCAN": {"moving atoms": [{"element": "Al", "off the straight line": 0.34, "neighbours": {"Sc": "2 at 2.73", "Al": "1 at 2.87, 1 at 2.97"}, "Bader charge": -0.37}, {"element": "Al", "off the straight line": 0.06, "neighbours": {"Al": "1 at 2.60, 1 at 2.62, 1 at 2.73, 1 at 2.84", "Sc": "1 at 3.00"}, "Bader charge": -0.04}, {"element": "Al", "off the straight line": 0.06, "neighbours": {"Al": "1 at 2.60, 1 at 2.62, 1 at 2.73, 1 at 2.84", "Sc": "1 at 3.00"}, "Bader charge": -0.04}], "structure": {"elements, in order": "Al36Sc12Al65Sc18", "positions": [[0.0, 2.7414, 6.5], [-8.1733, 11.8794, 6.5], [2.0433, 7.3104, 6.5], [6.13, 7.3104, 6.5], [-10.2166, 10.0518, 7.4138], [-6.13, 10.0518, 7.4138], [0.0, 8.2242, 8.3276], [4.0866, 8.2242, 8.3276], [2.0433, 3.6552, 8.3276], [-6.13, 12.7932, 8.3276], [2.0433, 6.3966, 9.2414], [6.13, 6.3966, 9.2414], [4.0867, 11.8794, 6.5], [8.1733, 11.8794, 6.5], [-6.13, 7.3104, 6.5], [-2.0433, 7.3104, 6.5], [6.13, 10.0518, 7.4138], [10.2166, 10.0518, 7.4138], [-8.1733, 8.2242, 8.3276], [-4.0867, 8.2242, 8.3276], [6.13, 12.7932, 8.3276], [-2.0433, 3.6552, 8.3276], [-6.13, 6.3966, 9.2414], [-2.0433, 6.3966, 9.2414], [-4.0866, 11.8794, 6.5], [0.0, 11.8794, 6.5], [-2.0433, 16.4484, 6.5], [2.0433, 16.4484, 6.5], [-2.0433, 10.0518, 7.4138], [2.0433, 10.0518, 7.4138], [8.1733, 8.2242, 8.3276], [0.0, 17.3622, 8.3276], [-2.0433, 12.7932, 8.3276], [2.0433, 12.7932, 8.3276], [-2.0433, 15.5346, 9.2414], [2.0433, 15.5346, 9.2414], [0.0, 5.4828, 7.4138], [4.0866, 5.4828, 7.4138], [0.0, 1.8276, 9.2414], [-8.1733, 10.9656, 9.2414], [4.0867, 14.6208, 7.4138], [-4.0867, 5.4828, 7.4138], [4.0867, 10.9656, 9.2414], [8.1733, 10.9656, 9.2414], [-4.0866, 14.6208, 7.4138], [0.0, 14.6208, 7.4138], [-4.0866, 10.9656, 9.2414], [0.0, 10.9656, 9.2414], [0.0047, 4.565, 10.1946], [4.0907, 4.5714, 10.1836], [-10.2212, 9.1243, 10.1726], [-6.13, 9.1188, 10.1585], [2.0314, 2.7739, 11.0481], [-6.1299, 11.8646, 11.0791], [-0.0423, 0.905, 11.9597], [-8.13, 10.0252, 12.0283], [2.046, 5.4983, 12.1121], [6.13, 5.4789, 12.0987], [2.06, 8.2243, 12.9438], [6.1301, 8.2045, 13.1575], [-0.0069, 6.3885, 14.0166], [4.1039, 6.3752, 14.0559], [2.0114, 1.7819, 13.588], [-6.1298, 10.8941, 14.0393], [2.0716, 4.6868, 14.8036], [4.0796, 2.8034, 15.6851], [-1.4454, 2.4895, 16.0403], [1.3912, 2.4671, 16.0153], [2.0157, 7.291, 15.5642], [4.0919, 13.7238, 10.1631], [-4.0919, 4.5858, 10.1631], [6.13, 9.1167, 10.1537], [10.1974, 9.116, 10.154], [6.1299, 11.8815, 11.0635], [-2.0467, 2.7712, 11.0437], [4.1514, 10.0358, 12.0265], [8.1086, 10.0358, 12.0266], [-6.13, 5.5446, 12.1242], [-2.0425, 5.4946, 12.0254], [-6.1301, 8.2185, 13.2213], [-1.9518, 8.1712, 12.9657], [-8.1785, 6.4131, 14.0089], [-4.0816, 6.4132, 14.0092], [6.1299, 10.9804, 13.9882], [-2.1154, 1.8471, 13.62], [-6.13, 4.5272, 14.8495], [8.1806, 12.0843, 15.6308], [1.4464, 11.627, 16.0407], [4.0801, 12.0842, 15.6312], [-6.1299, 8.9059, 16.1078], [-2.0964, 4.7076, 14.7389], [-4.0907, 13.7094, 10.1836], [-0.0047, 13.703, 10.1945], [-2.0387, 9.1244, 10.1726], [2.0626, 9.116, 10.154], [-2.0314, 11.9119, 11.0481], [2.0468, 11.9092, 11.0437], [-4.1297, 10.0253, 12.0283], [0.0423, 10.043, 11.9597], [-2.046, 14.6362, 12.1119], [2.0425, 14.6325, 12.0253], [10.2, 8.2242, 12.9439], [-10.308, 8.1711, 12.9657], [8.1562, 6.3752, 14.056], [0.007, 15.5264, 14.0167], [-2.0114, 10.92, 13.588], [2.1155, 10.9852, 13.62], [-2.0714, 13.8248, 14.8035], [-1.3902, 11.6055, 16.0152], [-6.1299, 13.5964, 14.8777], [-4.0786, 11.9418, 15.6845], [-2.0155, 16.429, 15.5641], [2.0964, 13.8452, 14.7389], [0.0158, 7.2845, 11.1048], [4.12, 7.2851, 11.1551], [-0.0184, 3.6534, 12.9817], [4.1187, 3.6375, 12.8899], [-0.0928, 0.1727, 14.7806], [-8.5262, 9.2051, 14.8418], [-8.1682, 7.3025, 11.1576], [-4.0918, 7.3025, 11.1578], [4.1282, 12.8294, 12.8425], [-4.1282, 3.6915, 12.8426], [3.9436, 9.2483, 14.8797], [8.3165, 9.2482, 14.8798], [8.14, 7.2851, 11.1551], [-0.0157, 16.4224, 11.1048], [-4.1186, 12.7755, 12.8898], [0.0184, 12.7914, 12.9814], [-3.7336, 9.2052, 14.8418], [0.0931, 9.3108, 14.7807]]}}}}, "for reference, copper's vacancy on (111), calculated alike": {"migration barrier, eV": {"r²SCAN": 0.74, "PBEsol": 0.75, "RPBE": 0.63}, "activation energy, with its formation, eV": {"r²SCAN": 1.61, "PBEsol": 1.68, "RPBE": 1.35}}, "doubts": ["No wider cell was run, for its cost.", "Some of these results are doubtful; see the notes after them."], "notes_on_the_results": {"doubts": ["The potential's search left paths untried or unsettled that might be lower across [001].", "Its lowest form, or one on its route, disturbs atoms half a cell apart, and so feels its own image. A larger cell could change its energies by more than in our tests. ", "In r²SCAN the Al adatom on (210) forms for under 0.15 eV, so in equilibrium this face wouldn't stay in this form."]}, "run_times": ["r²SCAN relaxation of the crystal, and its stresses in each functional, in the DFT code (4 atoms): 18 s on 16 vCPUs (AMD EPYC).", "r²SCAN relaxation of the clean face in the DFT code (44 atoms): 12 s on 16 vCPUs (AMD EPYC).", "r²SCAN relaxation, 15 runs (131 to 132 atoms): 10 to 22 s each on one H100.", "r²SCAN single point, with a search for lower electronic states, in the DFT code, 17 runs (131 to 132 atoms): 21 to 37 s each on one H100.", "PBEsol single point, with a search for lower electronic states, in the DFT code, 17 runs (131 to 132 atoms): 15 to 23 s each on one H100.", "RPBE single point, with a search for lower electronic states, in the DFT code, 17 runs (131 to 132 atoms): 18 to 30 s each on one H100.", "r²SCAN vibrations in the DFT code (132 atoms): 125 s on one H100.", "search for forms and paths on a learned potential (131 atoms): 6,051 s on 16 vCPUs (Intel Xeon).", "r²SCAN single points on proposed structures in the DFT code, 11 runs (131 atoms): 11 to 23 s each on one H100.", "r²SCAN climbing-image elastic band in the DFT code, 9 runs (131 atoms): 19 to 43 s each on one H100.", "r²SCAN vibrations, for some of the atoms, in the DFT code, 12 runs (131 atoms): 90 to 139 s each on one H100.", "search for forms and paths on a learned potential (131 atoms): 5,165 s on 32 vCPUs (Intel Xeon 6975P-C)."]}